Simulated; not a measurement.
{"property": "binding energies and charge levels of a defect pair", "host": "4H-SiC", "formula": "SiC", "space_group": "P6_3mc", "defect": "Ga on a site of Si next to a vacancy of C", "symbol": "Ga_Si–v_C", "method": "The defects' values and the gaps are calculated by DFT, and not measured. The main ones are the hybrid HSE06's, with r²SCAN's beside them where those were obtained. The program is the DFT code, a plane-wave PAW code, at 420 eV, with one mean-value k-point in each supercell. In every functional the cell is held at r²SCAN's lattice, and the host's sites and the distances between them are r²SCAN's. At each charge r²SCAN relaxed many starts in the small cell (sites, bonds made or broken, spins and random moves), and the best of those in the main cell. HSE06 then relaxed the best few at the charges that might be stable, with further starts where a carrier might settle on one atom. In the main cell the lowest states' energies add r²SCAN's change from that k-point to a 2×2×2 mesh. Charged cells have Kumagai and Oba's correction (Phys. Rev. B 89, 195205), by our own code, with the static permittivity. Band edges are the perfect crystal's in the same functional, a hybrid's from a coarse mesh plus r²SCAN's change to a fine one, and they aren't shifted to the measured gap. As a check of the size, r²SCAN's lowest structures were relaxed again in the large cell. There is no spin–orbit coupling, dispersion term or vibrational energy. Each run's spin is collinear and fixed. Open shells with no net spin were tried only on dangling bonds in a covalent crystal, or where some moments had turned over by themselves. Holes on separate anions were mostly tried only with parallel spins, so their net spin is undecided.", "known_error": "Against 60 measured levels of pairs, most of them in Si and none a deep one in an oxide, this method's HSE06 missed by 0.09 eV on average and by at most 0.42, so close levels or spins may be in the wrong order, and 14 of the 60 came out metastable or at or beyond a band's edge. Against 18 measured binding energies HSE06 missed by 0.21 eV on average and by at most 0.74, nearly always binding too strongly. Other functionals' values weren't checked against measurements. Levels in wide-gap oxides and nitrides are probably less sure, since they move with the share of exact exchange. The large cell moved about 95% of r²SCAN's levels and bindings by 0.09 eV or less, though it tends to move a layered host's further. Searching 61 defects again, with three times the random moves, found a lower state in HSE06 for 5 of them, by 0.2 to 0.5 eV, and at 7 of 183 stable charges.", "definitions": "The two parts are nearest neighbours of their kinds of site, and an interstitial lies beside its partner or on an atom beside it. A binding energy is the separate parts' energy less the pair's, so it's positive where they attract. At a fixed charge the parts share it in the cheapest way that their counted states allow, which may leave a hole (h⁺) or an electron (e⁻) to the crystal. At a given Fermi level each has its own stable charge, and electrons come and go at that level. A neutral defect is the lowest of its neutral state and its charged ones with their carriers given to the crystal, at the band's edge or self-trapped. Each charge has the lowest sites, shape and spin that were found for it, so a level may join states on unlike sites. Levels are thermodynamic. Stable charges, structures and unlabelled values are HSE06's. A level at or just beyond an edge is of a localised state, and may lie inside the real gap, above all where HSE06's is too narrow. Another functional's values are for the same charges, from its own valence band, and may lie outside its own gap. They're left out where no such state was obtained in it, or its lowest isn't counted. A state isn't counted if a carrier has over 30% of its weight spread on the far half of the atoms, so shallow, hydrogen-like levels are missing, and such a donor or acceptor shows as charged across the gap. Nor is one in which the host breaks down at an extreme charge, by joining its anions with more holes than the parts bring or by further atoms leaving their sites, though most that have a milder charge's shape do count, as do most pairs with v_O at +2. Such states weren't searched in full. A state's energy is its cell's less the perfect cell's, with its electrons exchanged at the valence band's top and no reservoir for its atoms. Its nearest atoms are in Å from its middle. An atom's moment is the spin in its share of the cell, which can be a neighbour's dangling bond's. A small v is a vacancy.", "notes_with_values_in_HSE06_unless_they_name_another_method": [], "band_gap_eV": {"HSE06": 3.14, "r2SCAN": 2.6}, "binding_energies": {"at_fixed_charge": [{"reaction": "Ga_Si(-1) + v_C(+2) → Ga_Si–v_C(+1)", "binding_eV": {"HSE06": 1.91, "r2SCAN": 1.86, "r2SCAN_in_the_large_cell": 1.84}}, {"reaction": "Ga_Si(-1) + v_C(+1) → Ga_Si–v_C(0)", "binding_eV": {"HSE06": 1.5, "r2SCAN": 1.43, "r2SCAN_in_the_large_cell": 1.42}}, {"reaction": "Ga_Si(-1) + v_C(0) → Ga_Si–v_C(-1)", "binding_eV": {"HSE06": 0.79, "r2SCAN": 0.76, "r2SCAN_in_the_large_cell": 0.74}}], "by_fermi_level_in_HSE06": [{"fermi_level": "the valence band's top", "reaction": "Ga_Si(0) + v_C(+2) + e⁻ → Ga_Si–v_C(+1)", "binding_eV": {"HSE06": 1.69}}, {"fermi_level": "mid-gap", "reaction": "Ga_Si(-1) + v_C(+2) → Ga_Si–v_C(+1)", "binding_eV": {"HSE06": 1.91}}, {"fermi_level": "the conduction band's bottom", "reaction": "Ga_Si(-1) + v_C(-2) → Ga_Si–v_C(-1) + 2 e⁻", "binding_eV": {"HSE06": -0.04}}], "between_neutral_defects_in_HSE06": {"binding_eV": {"HSE06": 3.02}, "with_their_carriers_in_the_crystal": []}, "further_apart_in_r2SCAN": {"charge": -1, "about": "Some pairings beyond nearest neighbours, on the nearest pair's kinds of site, each relaxed once at its spin, with no search. A negative energy means that it's bound more strongly.", "pairings": [{"sites_apart_Å": 3.61, "energy_above_the_nearest_pair_eV": {"r2SCAN": 0.76}}]}}, "stable_charges_in_HSE06": [1, 0, -1], "charge_transition_levels": [{"transition": "(+1/0)", "above_valence_band_eV": {"HSE06": 2.07, "r2SCAN": 1.63, "r2SCAN_in_the_large_cell": 1.63}, "below_conduction_band_in_HSE06_eV": 1.07}, {"transition": "(0/-1)", "above_valence_band_eV": {"HSE06": 2.46, "r2SCAN": 2.12, "r2SCAN_in_the_large_cell": 2.1}, "below_conduction_band_in_HSE06_eV": 0.68}], "parts_alone": {"Ga_Si": {"stable_charges_in_HSE06": [0, -1], "charge_transition_levels": [{"transition": "(0/-1)", "above_valence_band_eV": {"HSE06": 0.23, "r2SCAN": 0.11}, "below_conduction_band_in_HSE06_eV": 2.91}]}, "v_C": {"stable_charges_in_HSE06": [2, 1, 0, -1, -2], "charge_transition_levels": [{"transition": "(+2/+1)", "above_valence_band_eV": {"HSE06": 1.66, "r2SCAN": 1.21, "r2SCAN_in_the_large_cell": 1.21}, "below_conduction_band_in_HSE06_eV": 1.48}, {"transition": "(+1/0)", "above_valence_band_eV": {"HSE06": 1.75, "r2SCAN": 1.45, "r2SCAN_in_the_large_cell": 1.42}, "below_conduction_band_in_HSE06_eV": 1.39}, {"transition": "(0/-1)", "above_valence_band_eV": {"HSE06": 2.72, "r2SCAN": 2.23, "r2SCAN_in_the_large_cell": 2.26}, "below_conduction_band_in_HSE06_eV": 0.42}, {"transition": "(-1/-2)", "above_valence_band_eV": {"HSE06": 2.74, "r2SCAN": 2.35, "r2SCAN_in_the_large_cell": 2.34}, "below_conduction_band_in_HSE06_eV": 0.4}]}}, "states": [{"method": "HSE06, with r²SCAN's change to the finer mesh in its energy", "charge": 3, "stable_for_fermi_levels_eV": null, "net_spin_μB": 0, "structure": "One Ga lies 0.30 Å from a 4-fold site of Si, with 3 C at 1.92 to 1.93 Å. A 4-fold site of C is empty, 2.19 Å from the Ga.", "energy_eV": {"HSE06": -2892.223}, "of_which_Kumagai_Oba_correction_eV": 1.375}, {"method": "HSE06, with r²SCAN's change to the finer mesh in its energy", "charge": 2, "stable_for_fermi_levels_eV": null, "net_spin_μB": 1, "structure": "One Ga lies on a 4-fold site of Si, with 3 C at 1.94 Å. A 4-fold site of C is empty, 2.08 Å from the Ga. Its largest moments, in μB, are 0.16 on Si, 0.16 on Si and 0.15 on Si.", "energy_eV": {"HSE06": -2892.792}, "of_which_Kumagai_Oba_correction_eV": 0.561}, {"method": "HSE06, with r²SCAN's change to the finer mesh in its energy", "charge": 1, "stable_for_fermi_levels_eV": [0.0, 2.07], "net_spin_μB": 0, "structure": "One Ga lies on a 4-fold site of Si, with 3 C at 1.96 to 1.97 Å. A 4-fold site of C is empty, 1.94 Å from the Ga.", "energy_eV": {"HSE06": -2893.289}, "of_which_Kumagai_Oba_correction_eV": 0.126, "nearest_atoms": ["Ga 0.79 0.46 0.33", "C 2.35 -0.52 -0.37", "C 0.73 2.29 -0.37", "Si -2.40 0.47 0.34", "C 0.73 0.42 2.30", "Si -0.79 -2.31 0.34", "Si -0.79 -0.45 -2.37"], "next_state_found": {"method": "HSE06, with r²SCAN's change to the finer mesh in its energy", "higher_by_eV": {"HSE06": 0.05}, "net_spin_μB": 0, "structure": "One Ga lies on a 4-fold site of Si, with 3 C at 1.96 Å. A 4-fold site of C is empty, 1.96 Å from the Ga."}}, {"method": "HSE06, with r²SCAN's change to the finer mesh in its energy", "charge": 0, "stable_for_fermi_levels_eV": [2.07, 2.46], "net_spin_μB": 1, "structure": "One Ga lies on a 4-fold site of Si, with 3 C at 1.98 to 2.00 Å. A 4-fold site of C is empty, 1.87 Å from the Ga. Its largest moments, in μB, are 0.38 on Si and 0.13 on Si.", "energy_eV": {"HSE06": -2891.214}, "of_which_Kumagai_Oba_correction_eV": 0, "nearest_atoms": ["Ga 0.77 -0.44 0.31", "Si -0.82 2.18 0.38", "Si -2.31 -0.38 0.40", "Si -0.71 0.42 -2.28", "C 0.75 -2.31 -0.36", "C 2.37 0.50 -0.36", "C 0.74 -0.43 2.31"], "next_state_found": {"method": "HSE06, with r²SCAN's change to the finer mesh in its energy", "higher_by_eV": {"HSE06": 0.04}, "net_spin_μB": 1, "structure": "One Ga lies on a 4-fold site of Si, with 3 C at 1.98 to 1.99 Å. A 4-fold site of C is empty, 1.88 Å from the Ga. Its largest moments, in μB, are 0.39 on Si, 0.11 on Si and 0.10 on Si."}}, {"method": "HSE06, with r²SCAN's change to the finer mesh in its energy", "charge": -1, "stable_for_fermi_levels_eV": [2.46, 3.14], "net_spin_μB": 0, "structure": "One Ga lies on a 4-fold site of Si, with 3 C at 1.99 to 2.07 Å. A 4-fold site of C is empty, 1.79 Å from the Ga.", "energy_eV": {"HSE06": -2888.75}, "of_which_Kumagai_Oba_correction_eV": 0.184, "nearest_atoms": ["Ga 0.74 -0.36 0.34", "Si -2.23 -0.52 0.05", "Si -0.94 0.22 -2.16", "Si -0.62 2.09 0.38", "C 0.80 -0.51 2.32", "C 2.42 0.44 -0.37", "C 0.75 -2.31 -0.37"], "next_state_found": {"method": "HSE06, with r²SCAN's change to the finer mesh in its energy", "higher_by_eV": {"HSE06": 0.06}, "net_spin_μB": 0, "structure": "One Ga lies on a 4-fold site of Si, with 3 C at 1.99 to 2.07 Å. A 4-fold site of C is empty, 1.77 Å from the Ga."}}, {"method": "HSE06, with r²SCAN's change to the finer mesh in its energy", "charge": -2, "stable_for_fermi_levels_eV": null, "net_spin_μB": 1, "structure": "One Ga lies on a 4-fold site of Si, with 3 C at 2.03 to 2.11 Å. A 4-fold site of C is empty, 1.67 Å from the Ga. Its largest moments, in μB, are 0.24 on Si and 0.21 on Si.", "energy_eV": {"HSE06": -2885.383}, "of_which_Kumagai_Oba_correction_eV": 0.691}, {"method": "HSE06, with r²SCAN's change to the finer mesh in its energy", "charge": -3, "stable_for_fermi_levels_eV": null, "net_spin_μB": 0, "structure": "One Ga lies on a 4-fold site of Si, with 3 C at 2.02 to 2.08 Å and 1 Si at 2.47 Å. A 4-fold site of C is empty, 1.81 Å from the Ga. Of the host's other atoms, these have drawn together: Si–Si from 3.08 to 2.47 Å and Si–Si from 3.08 to 2.47 Å.", "energy_eV": {"HSE06": -2881.753}, "of_which_Kumagai_Oba_correction_eV": 1.54}], "search": {"charges_tried": [-3, -2, -1, 0, 1, 2, 3], "r2SCAN_relaxations_in_the_small_cell": 369, "r2SCAN_relaxations_in_the_main_cell": 86, "HSE06_relaxations": 24}, "host_crystal": {"lattice": "relaxed in r²SCAN", "primitive_cell_Å": ["3.0775 0.0000 0.0000", "-1.5388 2.6652 0.0000", "0.0000 0.0000 10.0765"], "atoms_Å": ["Si 0.0000 0.0000 10.0762", "Si 0.0000 0.0000 5.0380", "Si 0.0000 1.7768 2.5194", "Si 1.5388 0.8884 7.5577", "C 0.0000 0.0000 1.8885", "C 0.0000 0.0000 6.9268", "C 0.0000 1.7768 4.4143", "C 1.5388 0.8884 9.4526"], "static_permittivity_in_r2SCAN_xx_yy_zz": [9.7, 9.7, 10.4], "supercells": {"small": {"atoms": 96, "nearest_image_Å": 10.7}, "main": {"atoms": 160, "nearest_image_Å": 12.3, "matrix": [[0, 4, 0], [2, -1, -1], [-5, -2, 0]], "k_point": [0.188, 0.145, 0.25]}, "large": {"atoms": 320, "nearest_image_Å": 15.9}}}, "run_times": ["search of many r²SCAN relaxations, four at a time, in the small cell, 12 runs (95 to 96 atoms): 554 to 999 s each on 16 vCPUs (AMD EPYC).", "r²SCAN relaxation, in the main cell, 88 runs: 26 to 236 s each on 8 vCPUs (AMD EPYC).", "HSE06 band edges, in the primitive cell (8 atoms): 8 s on 32 vCPUs (AMD EPYC).", "r²SCAN band edges, in the primitive cell, 2 runs (8 atoms): 6 to 10 s each on 32 vCPUs (AMD EPYC).", "HSE06 relaxation, in the main cell, 25 runs: 5 to 17 s each on one H100.", "r²SCAN single point, in the main cell on 2×2×2 k-points, 39 runs: 27 to 114 s each on 16 vCPUs (AMD EPYC).", "r²SCAN single point, in the main cell, 18 runs: 14 to 57 s each on 8 vCPUs (AMD EPYC).", "r²SCAN relaxation, in the large cell: 31 s on 32 vCPUs (AMD EPYC).", "r²SCAN relaxation, in the large cell, 3 runs: 4 to 6 s each on one H100."]}